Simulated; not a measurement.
{"series": "Ions by the loss of X from Zn(OH)X, in the gas", "what_changes": "the ligand X", "about": "These values are gathered from the members' own records, and the series may have further members that aren't given here. A pair of members is compared in the methods that have both. The methods disagree on it if two put it in opposite orders, each by more than any stated margin, and it's otherwise too close to tell if one is within that margin. Signs are counted likewise. A percentage is null where the mean size is within the margin. Agreement between methods doesn't show that they're right.", "quantities": [{"quantity": "the threshold at 0 K of dissociative attachment, with the electron on what is lost, in eV", "methods_and_checks": ["A threshold is the least energy that an electron has to bring for the parts at rest, with no barrier or resonance calculated, and a negative one means that the step gives out energy. Single points in PySCF, in a triple-zeta basis with diffuse functions (quadruple zeta for CCSD(T)), on ωB97X-D3(BJ) structures, with a shared spin–orbit shift and, unless the value is vertical, zero-point energy. A member may never have been made. Each ion has the lowest form that any start reached. Other isomers weren't searched for, and may lie lower. Thresholds of attachment aren't checked against measurements."], "members": [{"member": "e⁻ + ZnH(OH) → Zn(OH) + H⁻ (X = H)", "ωB97M-V": 2.74, "PBE0-D3(BJ)": 2.74, "r²SCAN-D4": 2.72, "B2GP-PLYP-D3(BJ)": 2.86, "CCSD(T)": 2.77}, {"member": "e⁻ + ZnMe(OH) → Zn(OH) + CH3⁻ (X = Me)", "ωB97M-V": 3.21, "PBE0-D3(BJ)": 3.21, "r²SCAN-D4": 3.16, "B2GP-PLYP-D3(BJ)": 3.21, "CCSD(T)": 3.28}, {"member": "e⁻ + ZnEt(OH) → Zn(OH) + C2H5⁻ (X = Et)", "ωB97M-V": 3.23, "PBE0-D3(BJ)": 3.24, "r²SCAN-D4": 3.19, "B2GP-PLYP-D3(BJ)": 3.26, "CCSD(T)": 3.34}, {"member": "e⁻ + ZnF(OH) → Zn(OH) + F⁻ (X = F)", "ωB97M-V": 1.92, "PBE0-D3(BJ)": 1.87, "r²SCAN-D4": 1.92, "B2GP-PLYP-D3(BJ)": 1.87, "CCSD(T)": 2.03}, {"member": "e⁻ + ZnCl(OH) → Zn(OH) + Cl⁻ (X = Cl)", "ωB97M-V": 0.92, "PBE0-D3(BJ)": 0.9, "r²SCAN-D4": 0.88, "B2GP-PLYP-D3(BJ)": 0.9, "CCSD(T)": 1.04}, {"member": "e⁻ + Zn(OH)2 → Zn(OH) + OH⁻ (X = OH, hydroxo)", "ωB97M-V": 2.49, "PBE0-D3(BJ)": 2.47, "r²SCAN-D4": 2.47, "B2GP-PLYP-D3(BJ)": 2.45, "CCSD(T)": 2.57}, {"member": "e⁻ + Zn(OH)(acac) → Zn(OH) + acac⁻ (X = acac, acetylacetonato)", "ωB97M-V": 1.38, "PBE0-D3(BJ)": 1.31, "r²SCAN-D4": 1.3, "B2GP-PLYP-D3(BJ)": 1.4}, {"member": "e⁻ + Zn(OH)(hfac) → Zn(OH) + hfac⁻ (X = hfac, hexafluoroacetylacetonato)", "ωB97M-V": 0.26, "PBE0-D3(BJ)": 0.2, "r²SCAN-D4": 0.18, "B2GP-PLYP-D3(BJ)": 0.27}, {"member": "e⁻ + Zn(OH)(Me-amd) → Zn(OH) + Me-amd⁻ (X = Me-amd, N,N'-dimethylacetamidinato)", "ωB97M-V": 1.95, "PBE0-D3(BJ)": 1.93, "r²SCAN-D4": 1.86, "B2GP-PLYP-D3(BJ)": 1.98}, {"member": "e⁻ + Zn(OH)(iPr-amd) → Zn(OH) + iPr-amd⁻ (X = iPr-amd, N,N'-diisopropylacetamidinato)", "ωB97M-V": 1.84, "PBE0-D3(BJ)": 1.83, "r²SCAN-D4": 1.74, "B2GP-PLYP-D3(BJ)": 1.88}, {"member": "e⁻ + Zn(OH)(dmap) → Zn(OH) + dmap⁻ (X = dmap, 1-dimethylamino-2-propoxo)", "ωB97M-V": 2.44, "PBE0-D3(BJ)": 2.35, "r²SCAN-D4": 2.32, "B2GP-PLYP-D3(BJ)": 2.5}], "agreement": {"margin": 0.05, "all methods": {"on_each_member's_sign": {"agree": 11, "disagree": 0}, "on_each_pair's_order": {"agree": 51, "disagree": 1, "too_close_to_tell": 3}}, "PBE0-D3(BJ) against ωB97M-V": {"on_each_member's_sign": {"agree": 11, "disagree": 0}, "on_each_pair's_order": {"agree": 51, "disagree": 0, "too_close_to_tell": 4}, "mean_difference": -0.03, "mean_absolute_difference_as_percent_of_the_mean_size": 1.6, "mean_absolute_difference_in_changes_between_members_as_percent_of_their_mean_size": 3.5}, "r²SCAN-D4 against ωB97M-V": {"on_each_member's_sign": {"agree": 11, "disagree": 0}, "on_each_pair's_order": {"agree": 52, "disagree": 0, "too_close_to_tell": 3}, "mean_difference": -0.0582, "mean_absolute_difference_as_percent_of_the_mean_size": 2.9, "mean_absolute_difference_in_changes_between_members_as_percent_of_their_mean_size": 4.2}, "B2GP-PLYP-D3(BJ) against ωB97M-V": {"on_each_member's_sign": {"agree": 11, "disagree": 0}, "on_each_pair's_order": {"agree": 51, "disagree": 0, "too_close_to_tell": 4}, "mean_difference": 0.0182, "mean_absolute_difference_as_percent_of_the_mean_size": 1.9, "mean_absolute_difference_in_changes_between_members_as_percent_of_their_mean_size": 5.0}, "CCSD(T) against ωB97M-V": {"on_each_member's_sign": {"agree": 6, "disagree": 0}, "on_each_pair's_order": {"agree": 14, "disagree": 0, "too_close_to_tell": 1}, "mean_difference": 0.0867, "mean_absolute_difference_as_percent_of_the_mean_size": 3.6, "mean_absolute_difference_in_changes_between_members_as_percent_of_their_mean_size": 3.8}}}, {"quantity": "the threshold at 0 K of dissociative ionisation, in eV", "methods_and_checks": ["A threshold is the least energy that an electron has to bring for the parts at rest, with no barrier or resonance calculated, and a negative one means that the step gives out energy. Single points in PySCF, in a triple-zeta basis with diffuse functions (quadruple zeta for CCSD(T)), on ωB97X-D3(BJ) structures, with a shared spin–orbit shift and, unless the value is vertical, zero-point energy. A member may never have been made. Each ion has the lowest form that any start reached. Other isomers weren't searched for, and may lie lower. The check that follows covers only the members that are marked as within it. On 16 measured thresholds of dissociative ionisation (of halomethanes, three hydrides and three carbonyls), ωB97M-V is off by a mean of 0.25 eV (2.1%), which passes the limit of 3% that was set beforehand, as do its trends."], "members": [{"member": "e⁻ + ZnH(OH) → Zn(OH)⁺ + H + 2 e⁻ (X = H)", "ωB97M-V": 12.14, "PBE0-D3(BJ)": 12.04, "r²SCAN-D4": 12.26, "B2GP-PLYP-D3(BJ)": 12.02, "CCSD(T)": 12.09}, {"member": "e⁻ + ZnMe(OH) → Zn(OH)⁺ + CH3 + 2 e⁻ (X = Me)", "ωB97M-V": 11.91, "PBE0-D3(BJ)": 11.86, "r²SCAN-D4": 11.89, "B2GP-PLYP-D3(BJ)": 11.82, "CCSD(T)": 11.93}, {"member": "e⁻ + ZnEt(OH) → Zn(OH)⁺ + C2H5 + 2 e⁻ (X = Et)", "ωB97M-V": 11.63, "PBE0-D3(BJ)": 11.57, "r²SCAN-D4": 11.61, "B2GP-PLYP-D3(BJ)": 11.58, "CCSD(T)": 11.72}, {"member": "e⁻ + ZnF(OH) → Zn(OH)⁺ + F + 2 e⁻ (X = F)", "ωB97M-V": 13.9, "PBE0-D3(BJ)": 13.81, "r²SCAN-D4": 14.07, "B2GP-PLYP-D3(BJ)": 13.88, "CCSD(T)": 13.98}, {"member": "e⁻ + ZnCl(OH) → Zn(OH)⁺ + Cl + 2 e⁻ (X = Cl)", "ωB97M-V": 13.14, "PBE0-D3(BJ)": 13.14, "r²SCAN-D4": 13.31, "B2GP-PLYP-D3(BJ)": 13.06, "CCSD(T)": 13.16}, {"member": "e⁻ + Zn(OH)2 → Zn(OH)⁺ + OH + 2 e⁻ (X = OH, hydroxo)", "ωB97M-V": 12.84, "PBE0-D3(BJ)": 12.77, "r²SCAN-D4": 12.95, "B2GP-PLYP-D3(BJ)": 12.84, "CCSD(T)": 12.95}, {"member": "e⁻ + Zn(OH)(acac) → Zn(OH)⁺ + acac + 2 e⁻ (X = acac, acetylacetonato)", "ωB97M-V": 12.73, "PBE0-D3(BJ)": 12.71, "r²SCAN-D4": 12.87, "B2GP-PLYP-D3(BJ)": 12.86}, {"member": "e⁻ + Zn(OH)(hfac) → Zn(OH)⁺ + hfac + 2 e⁻ (X = hfac, hexafluoroacetylacetonato)", "ωB97M-V": 12.9, "PBE0-D3(BJ)": 12.91, "r²SCAN-D4": 13.06, "B2GP-PLYP-D3(BJ)": 13.1}, {"member": "e⁻ + Zn(OH)(Me-amd) → Zn(OH)⁺ + Me-amd + 2 e⁻ (X = Me-amd, N,N'-dimethylacetamidinato)", "ωB97M-V": 12.28, "PBE0-D3(BJ)": 12.22, "r²SCAN-D4": 12.29, "B2GP-PLYP-D3(BJ)": 12.41}, {"member": "e⁻ + Zn(OH)(iPr-amd) → Zn(OH)⁺ + iPr-amd + 2 e⁻ (X = iPr-amd, N,N'-diisopropylacetamidinato)", "ωB97M-V": 12.37, "PBE0-D3(BJ)": 12.33, "r²SCAN-D4": 12.39, "B2GP-PLYP-D3(BJ)": 12.52}, {"member": "e⁻ + Zn(OH)(dmap) → Zn(OH)⁺ + dmap + 2 e⁻ (X = dmap, 1-dimethylamino-2-propoxo)", "ωB97M-V": 12.88, "PBE0-D3(BJ)": 12.7, "r²SCAN-D4": 12.75, "B2GP-PLYP-D3(BJ)": 13.04}], "agreement": {"margin": 0.05, "all methods": {"on_each_member's_sign": {"agree": 11, "disagree": 0}, "on_each_pair's_order": {"agree": 48, "disagree": 2, "too_close_to_tell": 5}}, "PBE0-D3(BJ) against ωB97M-V": {"on_each_member's_sign": {"agree": 11, "disagree": 0}, "on_each_pair's_order": {"agree": 52, "disagree": 0, "too_close_to_tell": 3}, "mean_difference": -0.06, "mean_absolute_difference_as_percent_of_the_mean_size": 0.5, "mean_absolute_difference_in_changes_between_members_as_percent_of_their_mean_size": 8.1}, "r²SCAN-D4 against ωB97M-V": {"on_each_member's_sign": {"agree": 11, "disagree": 0}, "on_each_pair's_order": {"agree": 51, "disagree": 1, "too_close_to_tell": 3}, "mean_difference": 0.0664, "mean_absolute_difference_as_percent_of_the_mean_size": 0.8, "mean_absolute_difference_in_changes_between_members_as_percent_of_their_mean_size": 15.6}, "B2GP-PLYP-D3(BJ) against ωB97M-V": {"on_each_member's_sign": {"agree": 11, "disagree": 0}, "on_each_pair's_order": {"agree": 50, "disagree": 0, "too_close_to_tell": 5}, "mean_difference": 0.0373, "mean_absolute_difference_as_percent_of_the_mean_size": 0.8, "mean_absolute_difference_in_changes_between_members_as_percent_of_their_mean_size": 18.8}, "CCSD(T) against ωB97M-V": {"on_each_member's_sign": {"agree": 6, "disagree": 0}, "on_each_pair's_order": {"agree": 15, "disagree": 0}, "mean_difference": 0.045, "mean_absolute_difference_as_percent_of_the_mean_size": 0.5, "mean_absolute_difference_in_changes_between_members_as_percent_of_their_mean_size": 6.8}}}, {"quantity": "the threshold at 0 K of dissociative attachment, with the electron on what remains, in eV", "methods_and_checks": ["A threshold is the least energy that an electron has to bring for the parts at rest, with no barrier or resonance calculated, and a negative one means that the step gives out energy. Single points in PySCF, in a triple-zeta basis with diffuse functions (quadruple zeta for CCSD(T)), on ωB97X-D3(BJ) structures, with a shared spin–orbit shift and, unless the value is vertical, zero-point energy. A member may never have been made. Each ion has the lowest form that any start reached. Other isomers weren't searched for, and may lie lower. Thresholds of attachment aren't checked against measurements."], "members": [{"member": "e⁻ + ZnH(OH) → Zn(OH)⁻ + H (X = H)", "ωB97M-V": 1.93, "PBE0-D3(BJ)": 1.85, "r²SCAN-D4": 1.93, "B2GP-PLYP-D3(BJ)": 1.86, "CCSD(T)": 1.92}, {"member": "e⁻ + ZnMe(OH) → Zn(OH)⁻ + CH3 (X = Me)", "ωB97M-V": 1.7, "PBE0-D3(BJ)": 1.66, "r²SCAN-D4": 1.56, "B2GP-PLYP-D3(BJ)": 1.66, "CCSD(T)": 1.76}, {"member": "e⁻ + ZnEt(OH) → Zn(OH)⁻ + C2H5 (X = Et)", "ωB97M-V": 1.42, "PBE0-D3(BJ)": 1.38, "r²SCAN-D4": 1.28, "B2GP-PLYP-D3(BJ)": 1.41, "CCSD(T)": 1.55}, {"member": "e⁻ + ZnF(OH) → Zn(OH)⁻ + F (X = F)", "ωB97M-V": 3.69, "PBE0-D3(BJ)": 3.62, "r²SCAN-D4": 3.74, "B2GP-PLYP-D3(BJ)": 3.71, "CCSD(T)": 3.8}, {"member": "e⁻ + ZnCl(OH) → Zn(OH)⁻ + Cl (X = Cl)", "ωB97M-V": 2.94, "PBE0-D3(BJ)": 2.94, "r²SCAN-D4": 2.98, "B2GP-PLYP-D3(BJ)": 2.9, "CCSD(T)": 2.99}, {"member": "e⁻ + Zn(OH)2 → Zn(OH)⁻ + OH (X = OH, hydroxo)", "ωB97M-V": 2.63, "PBE0-D3(BJ)": 2.57, "r²SCAN-D4": 2.62, "B2GP-PLYP-D3(BJ)": 2.68, "CCSD(T)": 2.78}, {"member": "e⁻ + Zn(OH)(acac) → Zn(OH)⁻ + acac (X = acac, acetylacetonato)", "ωB97M-V": 2.53, "PBE0-D3(BJ)": 2.52, "r²SCAN-D4": 2.54, "B2GP-PLYP-D3(BJ)": 2.7}, {"member": "e⁻ + Zn(OH)(hfac) → Zn(OH)⁻ + hfac (X = hfac, hexafluoroacetylacetonato)", "ωB97M-V": 2.7, "PBE0-D3(BJ)": 2.71, "r²SCAN-D4": 2.73, "B2GP-PLYP-D3(BJ)": 2.94}, {"member": "e⁻ + Zn(OH)(Me-amd) → Zn(OH)⁻ + Me-amd (X = Me-amd, N,N'-dimethylacetamidinato)", "ωB97M-V": 2.07, "PBE0-D3(BJ)": 2.03, "r²SCAN-D4": 1.96, "B2GP-PLYP-D3(BJ)": 2.25}, {"member": "e⁻ + Zn(OH)(iPr-amd) → Zn(OH)⁻ + iPr-amd (X = iPr-amd, N,N'-diisopropylacetamidinato)", "ωB97M-V": 2.17, "PBE0-D3(BJ)": 2.13, "r²SCAN-D4": 2.07, "B2GP-PLYP-D3(BJ)": 2.36}, {"member": "e⁻ + Zn(OH)(dmap) → Zn(OH)⁻ + dmap (X = dmap, 1-dimethylamino-2-propoxo)", "ωB97M-V": 2.67, "PBE0-D3(BJ)": 2.5, "r²SCAN-D4": 2.42, "B2GP-PLYP-D3(BJ)": 2.88}], "agreement": {"margin": 0.05, "all methods": {"on_each_member's_sign": {"agree": 11, "disagree": 0}, "on_each_pair's_order": {"agree": 48, "disagree": 2, "too_close_to_tell": 5}}, "PBE0-D3(BJ) against ωB97M-V": {"on_each_member's_sign": {"agree": 11, "disagree": 0}, "on_each_pair's_order": {"agree": 51, "disagree": 0, "too_close_to_tell": 4}, "mean_difference": -0.0491, "mean_absolute_difference_as_percent_of_the_mean_size": 2.1, "mean_absolute_difference_in_changes_between_members_as_percent_of_their_mean_size": 7.1}, "r²SCAN-D4 against ωB97M-V": {"on_each_member's_sign": {"agree": 11, "disagree": 0}, "on_each_pair's_order": {"agree": 51, "disagree": 1, "too_close_to_tell": 3}, "mean_difference": -0.0564, "mean_absolute_difference_as_percent_of_the_mean_size": 3.3, "mean_absolute_difference_in_changes_between_members_as_percent_of_their_mean_size": 15.1}, "B2GP-PLYP-D3(BJ) against ωB97M-V": {"on_each_member's_sign": {"agree": 11, "disagree": 0}, "on_each_pair's_order": {"agree": 50, "disagree": 0, "too_close_to_tell": 5}, "mean_difference": 0.0818, "mean_absolute_difference_as_percent_of_the_mean_size": 4.6, "mean_absolute_difference_in_changes_between_members_as_percent_of_their_mean_size": 18.6}, "CCSD(T) against ωB97M-V": {"on_each_member's_sign": {"agree": 6, "disagree": 0}, "on_each_pair's_order": {"agree": 15, "disagree": 0}, "mean_difference": 0.0817, "mean_absolute_difference_as_percent_of_the_mean_size": 3.6, "mean_absolute_difference_in_changes_between_members_as_percent_of_their_mean_size": 6.9}}}]}